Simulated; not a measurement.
{"material": "amorphous Ge₆Se₅₆Te₃₈", "family": "infrared chalcogenide glasses", "design": {"base": "Se", "second": "Te", "second_percent": 38, "third": "Ge", "third_percent": 6, "fourth": null, "fourth_percent": 0}, "nominal_atomic_percent": {"Ge": 6.0, "Se": 56.0, "Te": 38.0}, "method": "One cell of this glass. A learned potential (a NEP) made a melt of about 100 atoms at 1400 K. The DFT code then cooled it on r²SCAN+rVV10's own forces, from 1200 to 300 K at 14 K/ps under 0.3 GPa, at Γ, with large-core PAW datasets, a cutoff of 300 eV, a smearing of 0.15 eV, steps of 10 fs and a loose convergence of the electrons. It then relaxed the atoms and the volume at 0 K, with its usual datasets. One cell's values scatter about the glass's. The load was chosen to bring six trial glasses near their measured densities when a learned potential cooled them. So fast a quench leaves more disorder than a real glass has, and the composition may really crystallise or unmix. The DFT code calculated the cells in r²SCAN+rVV10 at Γ, without spin. A cell counts as relaxed if no force is over 0.15 eV/Å. A learned potential proposes how the ions follow a strain or a field, and directions in which it slides are pinned. That can leave one cell's modulus a fifth too high. The moduli are Voigt's averages, an upper bound. Neighbours are counted within 0.4 Å of the sum of their covalent radii but not across four-membered rings, and their means are over the atoms. The mean bond length averages each kind of bond's median. The formation energy is from the elements' crystals, in the same build and at the same cutoff but on their own k-meshes, with no correction. The electrons' responses are plain r²SCAN's. ε∞ and the Born charges are by perturbation theory, on a shifted 2×2×2 mesh. The spectrum is the DFT code's, of independent electrons on a 2×2×2 mesh, with the empty bands raised by HSE06's shift. Tauc's line is fitted where α is 100,000 to 400,000 per cm. The index is at 1550 nm, from that spectrum alone. The index leaves out the defects' absorption, below the Tauc gap or under 0.25 eV in r²SCAN. From that cut up to the foot of the range of Tauc's fit, or to 0.2 eV above the cut if that is higher, ε₂ is capped by a curve of Tauc's form, (1 − cut/E)², which is scaled to meet the spectrum there, so that ε₂ falls to zero with no step. That shape is a choice. The cut, and the share of ε₂ that the cap keeps, are the whole glass's. A nearly gapless cell's index can be a fifth from the others'. In plain r²SCAN this cell's gap is 0.95 eV at Γ, but 0.80 eV on the spectrum's mesh, so a gap at Γ overstates its band gap.", "check_against_measurements": "None of these values has been checked against measurements.", "atoms_in_the_cell": {"Ge": 6, "Se": 56, "Te": 38}, "density_g_per_cm3": 4.929, "youngs_modulus_gpa": null, "mean_coordination": 2.24, "mean_bond_length_angstrom": 2.539, "formation_energy_ev_per_atom": 0.032, "static_dielectric_constant": 18.792, "refractive_index": 3.305, "tauc_gap_ev": null, "bulk_modulus_gpa": null, "shear_modulus_gpa": null, "electronic_dielectric_constant": 10.781, "hse06_gap_between_levels_at_gamma_ev": 1.396, "failures": [], "structure_relaxed_by_dft": {"cubic_cell_side_angstrom": 14.843, "positions_angstrom": {"Ge": [[13.347, 2.596, 3.603], [5.356, 6.315, 3.703], [9.01, 1.515, 10.726], [2.984, 8.255, 11.1], [7.366, 3.932, 11.775], [5.0, 1.989, 4.624]], "Se": [[4.566, 1.046, 13.867], [2.834, 1.334, 5.28], [1.094, 10.581, 5.119], [6.37, 5.718, 10.527], [3.432, 6.214, 12.334], [7.782, 13.811, 13.177], [2.555, 14.252, 3.952], [5.209, 8.182, 2.221], [5.127, 10.83, 7.576], [12.001, 8.86, 3.56], [14.389, 1.198, 1.981], [4.336, 7.025, 14.378], [13.527, 1.39, 13.763], [12.706, 1.258, 11.565], [9.445, 10.698, 6.334], [14.72, 8.144, 8.04], [13.622, 4.486, 7.879], [6.941, 4.189, 14.089], [9.522, 7.618, 10.858], [9.698, 3.713, 11.326], [3.687, 7.334, 8.982], [0.439, 13.618, 10.173], [11.896, 13.601, 1.373], [6.69, 4.557, 2.748], [11.389, 3.737, 2.728], [0.069, 4.25, 4.274], [12.475, 1.506, 5.56], [12.156, 12.958, 13.982], [6.09, 11.377, 4.376], [5.229, 3.898, 5.981], [10.013, 0.211, 1.488], [0.167, 13.823, 6.4], [4.349, 10.042, 11.808], [12.384, 5.531, 13.35], [9.136, 3.94, 6.12], [0.524, 13.351, 14.674], [2.024, 1.821, 9.562], [9.779, 14.737, 12.294], [9.8, 1.339, 8.493], [5.123, 2.822, 2.358], [10.611, 11.219, 13.464], [6.833, 13.296, 9.26], [14.534, 11.554, 3.431], [1.651, 10.027, 0.138], [8.854, 5.951, 4.92], [10.958, 7.494, 7.427], [8.171, 6.405, 9.225], [3.212, 0.301, 1.849], [0.714, 8.846, 11.328], [13.402, 3.409, 10.819], [4.493, 12.426, 5.953], [3.114, 5.721, 4.19], [6.659, 1.746, 11.06], [0.199, 5.034, 1.218], [3.781, 3.514, 9.463], [5.59, 11.521, 0.527]], "Te": [[0.114, 5.784, 13.627], [4.368, 13.919, 9.996], [6.395, 9.276, 10.371], [1.868, 7.389, 2.65], [6.865, 6.739, 14.132], [2.637, 12.521, 1.015], [6.396, 13.066, 2.433], [11.648, 7.294, 0.218], [7.897, 11.478, 10.744], [8.952, 2.019, 4.419], [7.812, 9.06, 2.756], [1.087, 0.59, 13.134], [6.73, 7.19, 5.77], [10.383, 10.475, 2.477], [1.865, 12.996, 8.11], [10.088, 12.368, 4.556], [14.003, 9.625, 1.881], [4.07, 13.67, 12.712], [14.494, 1.549, 7.125], [9.495, 13.712, 7.831], [6.937, 0.634, 0.08], [1.574, 2.728, 1.575], [5.751, 2.641, 8.175], [11.719, 10.076, 7.483], [12.263, 13.185, 7.506], [0.867, 11.036, 12.723], [7.625, 9.998, 0.152], [13.087, 5.531, 5.617], [13.27, 12.045, 9.85], [14.802, 8.051, 5.451], [11.833, 9.093, 12.897], [6.911, 0.318, 5.258], [10.758, 2.488, 0.613], [3.706, 8.791, 6.698], [1.072, 5.947, 8.427], [11.719, 6.917, 9.781], [1.017, 3.364, 11.468], [3.303, 9.649, 3.62]]}}, "notes_on_the_results": {"why_null": "Values of tauc_gap_ev that aren't known to be sound are left out. Values of youngs_modulus_gpa, bulk_modulus_gpa and shear_modulus_gpa that aren't known to be sound are left out."}, "run_times": ["melt and quench on a learned NEP in LAMMPS, and an anneal on PET-MAD-S 1.6, of which only 4 hot melts are used here, 6 runs (100 atoms): 713 to 982 s each on 4 vCPUs (AMD EPYC, Intel Xeon).", "r²SCAN+rVV10 dynamics in the DFT code, for one of a quench's four stages, 16 runs (100 atoms): 165 to 288 s each on one H100.", "r²SCAN+rVV10 relaxation, 4 runs (100 atoms): 162 to 971 s each on 8 vCPUs (AMD EPYC, Intel Xeon).", "r²SCAN optical spectrum and HSE06 levels in the DFT code, 4 runs (100 atoms): 129 to 469 s each on 16 vCPUs (AMD EPYC, Intel Xeon).", "r²SCAN+rVV10 elastic constants in the DFT code, with the ions' moves proposed by the learned potential PET-MAD-S 1.6, 4 runs (100 atoms): 242 to 366 s each on 16 vCPUs (AMD EPYC).", "r²SCAN response to a field in the DFT code, 4 runs (100 atoms): 22 to 37 s each on one H100.", "r²SCAN+rVV10 force constants in the DFT code, along moves proposed by the learned potential PET-MAD-S 1.6, 4 runs (100 atoms): 156 to 201 s each on 16 vCPUs (AMD EPYC, Intel Xeon)."]}